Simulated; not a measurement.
{"formula": "BiNiV2O8", "space_group": "P-3m1", "property": "band gap and magnetic moments under pressure", "method": {"name": "r²SCAN+U (U = 2.4 eV on Ni and 1 eV on V), from cells of slightly less and more volume with the shape and atoms relaxed, at 0 K", "program": "dft", "known_error": "In our tests of r²SCAN on nine mostly stiff crystals without moments, the gap's dE/d ln V was on average 1.0 eV from the measured one and its dE/dP 7 meV per GPa, though a soft crystal's error per GPa can be many times that, and those tests say nothing of a magnet's slopes."}, "notes": ["The slopes leave out spin–orbit coupling, which can change them.", "The remaining notes are on the crystal's structure and ground state.", "In our tests on oxides of divalent Mn or Ni, the gap in r²SCAN with a U was mostly too narrow, by up to 1.8 eV.", "r²SCAN+U can choose the wrong magnetic order, or give one to a crystal that really has none."], "caution": "Some of these results are doubtful; see the notes after them.", "structure": {"cell": {"a": 5.649, "c": 5.991}, "sites": [["Bi", "1a", 0, 0, 0], ["Ni", "1b", 0, 0, 0.5], ["V", "2d", "1/3", "2/3", 0.203], ["O", "2d", "1/3", "2/3", 0.9351], ["O", "6i", 0.1596, 0.8404, 0.2797]], "relaxed_in": "r²SCAN+U (U = 2.4 eV on Ni and 1 eV on V)", "starting_structure": "a calculated one from the Alexandria database"}, "values": {"gap_slope_with_pressure_meV_per_GPa": 5.6, "gap_slope_with_log_volume_eV": -0.56, "least_direct_gap_slope_with_log_volume_eV": -3.74, "log_moment_slope_with_log_volume": 0.09, "hydrostatic_bulk_modulus_GPa": 100}, "ground_state": {"method": "r²SCAN+U", "program": "dft", "energy_above_hull_meV_per_atom": 142, "band_gap_eV": 0.23, "band_gap_with_spin_orbit_eV": 0.24, "magnetic_order": "ferromagnetic"}, "notes_on_the_results": {"notes": ["With 1% less and more volume (steps of 0.01 in ln V), and the shape and atoms relaxed, in the same magnetic order, the pressure changes by +1.03 and −0.98 GPa, which is a bulk modulus of 100 GPa. Each 1% of volume changes a by 0.29% and c by 0.42%.", "The r²SCAN+U gap changes by +5 meV when squeezed and by −6 meV when stretched, so dE/d ln V is −0.56 eV and dE/dP is 5.6 meV per GPa.", "The least direct gap changes by +37 meV when squeezed and by −38 meV when stretched, so its dE/d ln V is −3.74 eV and its dE/dP is 37.3 meV per GPa.", "The integral of the spin density's size, which is 0.26 μB per atom, changes by −0.09% when squeezed and by +0.10% when stretched, so d ln m/d ln V is 0.09. The net moment doesn't change.", "A slope of under 1 eV in the volume is within the method's error, so even its sign is unsure."]}, "run_times": {"this_property": ["r²SCAN+U relaxation in a fixed cell, 5 runs (12 atoms, 336 k-points, spin-polarised): from 14 s (3 steps) to 20 s (4 steps) on 16 vCPUs (AMD EPYC), summing to 81 s.", "r²SCAN+U single point with band energies, 3 runs (12 atoms, 336 k-points, bands at 127 k-points, spin-polarised): 16 to 20 s each on 16 vCPUs (AMD EPYC), summing to 54 s.", "Together these used 36 vCPU-minutes."]}}